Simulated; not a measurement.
{"formula": "Li2TiV3O8", "space_group": "R-3m", "property": "band gap", "method": {"name": "HSE06, without phonons or spin–orbit coupling", "program": "dft", "known_error": "In our tests on seven magnetic oxides of Ti or V, HSE06's gap was 0.9 to 2.2 eV wider than the measured one."}, "notes": ["HSE06's band edges were sought on its k-mesh, at points where the ground state's bands lie at or near their edges, and where its own levels pointed to a narrower gap. So a place that symmetry doesn't fix is usually taken from those bands, and is only rough.", "HSE06 can hold up moments and open a false gap in a compound that is really a metal, as many with one d electron or a mixed valence are.", "Coordinates of k are in the reciprocal axes of the conventional cell.", "The remaining notes are on the crystal's structure and ground state.", "r²SCAN+U can choose the wrong magnetic order, or give one to a crystal that really has none."], "caution": "Some of these results are doubtful; see the notes after them.", "values": {"band_gap_eV": 0.65, "gap_type": "direct", "valence_top_at": "near k = (0.01, 0.49, 1)", "conduction_bottom_at": "near k = (0.01, 0.49, 1)", "least_direct_gap_eV": 0.65, "sizes_of_the_largest_moments_within_atomic_spheres_μB": {"V": 1.44}}, "structure": {"cell": {"a": 5.875, "c": 14.397}, "sites": [["Li", "6c", 0, 0, 0.3739], ["Ti", "3a", 0, 0, 0], ["V", "9d", 0.5, 0, 0.5], ["O", "6c", 0, 0, 0.2379], ["O", "18h", 0.1506, 0.8494, 0.0864]], "relaxed_in": "r²SCAN+U (U = 1.4 eV on Ti and 1 eV on V)", "starting_structure": "a calculated one from the Materials Project"}, "ground_state": {"method": "r²SCAN+U", "program": "dft", "energy_above_hull_meV_per_atom": 17, "band_gap_eV": 0.0, "magnetic_order": "ferromagnetic", "kind_of_order_is_decided_in_this_method": false}, "notes_on_the_results": {"notes": ["Those differ slightly, which adds to the error of any difference between the runs, and can by itself fail a check.", "Both edges belong to the majority spin.", "HSE06's state is the lower of two that were found with the d or f orbitals filled differently, by 5 meV per atom.", "The structure was relaxed as a metal's, since r²SCAN+U leaves it no gap.", "The remaining notes are on the crystal's structure and ground state.", "Another structure of this formula, one from the Materials Project in space group P4_32_12, lies 9 meV per atom below the crystal.", "The magnetic order is undecided, since the lowest states are too close to rank with confidence.", "The crystal comes out as a metal with its U, which suits insulators: a U favours moments, and an order of charges or orbitals that would open a gap can be missed."]}, "run_times": {"this_property": ["HSE06 single point with band energies, 5 runs (14 atoms, 5×5×5 k-mesh, spin-polarised): from 90 s (bands at 10 k-points) to 3.0 min (bands at 15 k-points) on 16 vCPUs (Intel Xeon), summing to 11 min.", "PBEsol+U single point (14 atoms, 16 k-points, spin-polarised): 7 s on 4 vCPUs (Intel Xeon).", "PBEsol+U search for the lowest filling of the orbitals (14 atoms, 16 k-points, spin-polarised, light settings): 1.9 min on 4 vCPUs (Intel Xeon).", "PBEsol+U single point (14 atoms, 16 k-points, spin-polarised): 6 s on 4 vCPUs (Intel Xeon).", "Together these used 2.9 vCPU-hours."]}}